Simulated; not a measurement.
{"formula": "Y2NiRhB2N2", "space_group": "P-4m2", "property": "plasma frequency and Fermi velocity", "method": {"name": "r²SCAN", "program": "The DFT code and BoltzTraP2 26.3.1", "known_error": "In our tests on 28 metals, its plasma frequencies missed the measured ones by 13% in the median and were mostly too high, most of all in the magnets Fe and FeSn, at 1.7 and 2.6 times the measured."}, "notes": ["BoltzTraP2 interpolated the bands from 495 irreducible k-points. The sums over the Fermi surface are at 300 K, without spin–orbit coupling. The plasma frequency is Drude's, unscreened. All electrons are taken to have one mean free path λ, which isn't calculated. Correlations that make electrons heavier are left out."], "structure": {"cell": {"a": 3.561, "c": 7.528}, "sites": [["Y", "2g", 0, 0.5, 0.3361], ["Ni", "1a", 0, 0, 0], ["Rh", "1b", 0.5, 0.5, 0], ["B", "2g", 0, 0.5, 0.8411], ["N", "2g", 0, 0.5, 0.645]], "relaxed_in": "r²SCAN", "starting_structure": "a calculated one from the Open Quantum Materials Database"}, "values": {"plasma_frequency_eV": 4.29, "rms_fermi_velocity_1e5_m_per_s": 5.04, "resistivity_times_mean_free_path_1e-16_ohm_m2": 14.6, "lowest_plasma_frequency_eV": 4.03, "highest_plasma_frequency_eV": 4.78, "resistivity_times_mean_free_path_along_best_axis_1e-16_ohm_m2": 13.6, "resistivity_times_mean_free_path_along_worst_axis_1e-16_ohm_m2": 15.1}, "ground_state": {"method": "r²SCAN", "program": "dft", "energy_above_hull_meV_per_atom": 0, "magnetic_order": "none"}, "notes_on_the_results": {"notes": ["The plasma frequency is 4.03 eV in the ab plane and 4.78 along c, with a root mean square of 4.29. On their own k-mesh, these sums have 0.33 states per eV and atom at the Fermi level.", "The resistivity times λ is 15.1 × 10⁻¹⁶ Ω m² in the ab plane and 13.6 along c, with a harmonic mean of 14.6."]}, "run_times": {"this_property": ["r²SCAN single point with band energies, 2 runs (8 atoms, 486 k-points): 16 s (bands at 84 k-points) and 33 s (bands at 196 k-points) on 4 vCPUs (AMD EPYC).", "r²SCAN single point with band energies, 3 runs (8 atoms, 486 k-points): from 11 s to 18 s (both of those: bands at 320 k-points) on 16 vCPUs (AMD EPYC), summing to 42 s.", "BoltzTraP2, band interpolation and Boltzmann transport, 3 runs (8 atoms, 5 bands): from 5 s (84 irreducible k-points) to 10 s (495 irreducible k-points) on 4 vCPUs (AMD EPYC), summing to 20 s.", "Together these used 16 vCPU-minutes."]}}